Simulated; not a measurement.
{"formula": "ZnHPO4·H2O", "space_group": "P-1", "property": "spin–orbit splittings at the band edges", "method": {"name": "r²SCAN with spin–orbit coupling", "program": "dft", "known_error": "In our tests on 11 semiconductors with no atom heavier than tellurium, r²SCAN's split-off energies were typically 5% under the measured ones (in Carrier and Wei, arXiv:cond-mat/0403409), while its gaps are usually too narrow, and its spin splittings have had only one test against measurement (Sakano et al., arXiv:1205.3005)."}, "notes": ["The bands, and so the gap, were made self-consistent with spin–orbit coupling, with no atom moved.", "The crystal has an inversion, which with time reversal keeps every level twofold, so no band's spins are split.", "Coordinates of k are in the reciprocal axes of the conventional cell.", "The remaining notes are on the crystal's structure and ground state.", "The gap in r²SCAN+rVV10 is typically 20 to 30% too narrow, by our tests."], "values": {"r²SCAN_gap_without_the_coupling_eV": 5.0, "r²SCAN_gap_with_the_coupling_eV": 4.99, "valence_top_at": "near k = (0.42, 0.25, 0.17)", "conduction_bottom_at": "Γ", "valence_spin_splitting_meV": 0, "valence_spin_splitting_coefficient_α_eV_Å": 0, "conduction_spin_splitting_meV": 0, "conduction_spin_splitting_coefficient_α_eV_Å": 0}, "structure": {"cell": {"a": 6.389, "b": 7.648, "c": 12.286, "alpha": 72.59, "beta": 80.38, "gamma": 81.11}, "sites": [["Zn", "2i", 0.0043, 0.0542, 0.3016], ["Zn", "2i", 0.1413, 0.675, 0.9471], ["Zn", "2i", 0.3476, 0.8828, 0.0905], ["H", "2i", -0.0008, 0.79, 0.5286], ["H", "2i", 0.1802, 0.2867, 0.369], ["H", "2i", 0.1783, 0.5235, 0.7758], ["H", "2i", 0.2752, 1.0151, 0.5128], ["H", "2i", 0.3019, 0.2954, 0.6953], ["H", "2i", 0.3436, 0.6678, 0.7527], ["H", "2i", 0.3611, 0.4076, 0.4971], ["H", "2i", 0.3779, 0.0602, 0.6045], ["H", "2i", 0.3511, 0.4996, 0.2106], ["P", "2i", 0.1501, 0.1362, 0.8652], ["P", "2i", 0.3141, 0.6798, 0.3656], ["P", "2i", 0.3444, 0.287, 0.1132], ["O", "2i", 0.0624, 0.8115, 0.0675], ["O", "2i", 0.0968, 0.1832, 0.4043], ["O", "2i", 0.1408, 0.9708, 0.822], ["O", "2i", 0.1216, 0.8083, 0.3966], ["O", "2i", 0.1616, 0.4058, 0.0496], ["O", "2i", 0.1809, 0.3118, 0.7589], ["O", "2i", 0.1947, 0.6468, 0.7816], ["O", "2i", 0.2715, 0.4758, 0.4345], ["O", "2i", 0.3019, 0.9668, 0.5928], ["O", "2i", 0.2814, 0.0925, 0.1758], ["O", "2i", 0.3321, 0.0994, 0.9379], ["O", "2i", 0.3416, 0.6841, 0.2387], ["O", "2i", 0.3719, 0.3632, 0.2165], ["O", "2i", 0.4446, 0.7102, 0.966], ["O", "2i", 0.4796, 0.2797, 0.6019]], "relaxed_in": "r²SCAN+rVV10", "starting_structure": "a calculated one from the Materials Project"}, "ground_state": {"method": "r²SCAN+rVV10", "program": "dft", "energy_above_hull_meV_per_atom": 0, "magnetic_order": "none"}, "notes_on_the_results": {"notes": ["Without the coupling, neither edge is a threefold level that lies clear of the other bands, so no split-off energy is given."]}, "run_times": {"this_property": ["r²SCAN single point, 2 runs (60 atoms): 10 s (18 k-points) and 29 s (84 k-points) on 16 vCPUs (AMD EPYC).", "r²SCAN single point with band energies, 2 runs (60 atoms, 18 k-points): 21 s (bands at 30 k-points) and 46 s (bands at 104 k-points) on 16 vCPUs (AMD EPYC).", "r²SCAN+SOC single point with band energies (60 atoms, 18 k-points, with a search for the band edges over many further k-points): 60 s on 16 vCPUs (AMD EPYC).", "Together these used 44 vCPU-minutes."]}}